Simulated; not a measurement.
{"kind": "a ferroelectric domain wall's energy and its barrier to moving", "material": "BeO", "phase": "wurtzite (P6₃mc), whose non-polar parent has flat hexagonal layers. That phase is assumed, and needn't be the stable one, nor switch in practice", "condition": "a bulk crystal strained across its polar axis, by +4% in both directions, with c relaxed, as in a film", "wall": "180° wall on (10-10), the zigzag inversion boundary IDB*", "method": "Plane-wave PAW DFT at 0 K, with no applied field and no zero-point energy, in our DFT code, whose builds are named with the runs below. The main method is r²SCAN+rVV10, on whose forces the structures were relaxed. The periodic cell has 36 sites and two walls, and is 22 Å long. Its first two vectors are the single domain's, and its third was free, under that domain's own stress, so that the energies are enthalpies. The two domains were joined at a plane and relaxed, from 3 starts. The learned potential PET-MAD then relaxed 15 shaken or shifted copies of one wall, and found no other low form that passed our tests. The step is a climbing elastic band of 7 images, on which one wall moves by 2.42 Å to its next like place, everywhere at once. PET-MAD relaxed 4 starting paths, and DFT 1 of them, with steps that the potential proposed. All that was done again in r²SCAN and PBEsol, each from its own relaxed crystal. The values in LDA and HSE06 are single points on the main method's structures, stretched to each one's own lattice, which tend to agree better than separate relaxations would. Our DFT code's energies are on a 4×7×1 k-mesh through Γ, where the relaxations had it shifted, at a cutoff of 540 eV (510 in HSE06). Its search for lower electronic states was on for each of those points, which were closed shells, without spin. A real wall moves far more easily, by small nuclei and with the help of heat.", "numerical_checks": "In a few early wurtzites and PbTiO₃, VASP's wall energies and barriers on the same structures lay within 3% of these. In 19 walls a search three times as wide changed no energy by over 0.1%, and lowered no barrier by over 3.4 mJ/m² (7%). In short cells of 17 wurtzites and PbTiO₃ the RPA's wall energies lay 3 to 14% over r²SCAN's, and its barriers within 9%. In AgI, CuI and CuBr its energies were 25 to 290% higher, and its barriers up to 41%. In nine fluorites its energies lay within 3%, but for the Pbca wall's, which were about 10 mJ/m² (35 to 71%) lower, and its barriers were up to 54% higher. In longer cells GaN's values moved by under 1%, and the energy and barrier of PbTiO₃'s 90° wall by 1.5 and 11%.", "series": ["The 180° wall on (10-10), the zigzag inversion boundary IDB*, in bulk BeO that is strained across its polar axis, changing the biaxial strain"], "lab_check": "No measured barrier or binding energy was found, nor any directly measured wall energy, so those are unchecked. The main method met five of six marks on walls' structure and gap, which were set beforehand. At GaN's (10-10) wall one domain's Ga layers lie 7.5 pm along c from the other's N layers, against a measured 8 ± 1 (7% less), and the wall expands by 4.7 pm, against 0 ± 4, which is the miss (1.7% of the planes' spacing; Labat et al., doi:10.1021/acsnano.5b03857). That plane is lower than (11-20), as is seen. The gap there is unchanged within 0.4%, where luminescence suggests a fall of 0.55% (arXiv:1607.04036). That met its mark only barely, so small changes of a gap shouldn't be trusted. In GaN with 31% Sc, the steps between facing columns are 2% larger for the metals, and 15% smaller for N, than those imaged in a film that its authors modelled at that share (arXiv:2312.08645).", "wall_energy_mJ_per_m2": {"r²SCAN+rVV10": 193.9, "r²SCAN": 182.5, "PBEsol": 185.0, "LDA": 206.4, "HSE06": 174.5}, "barrier_to_one_step_mJ_per_m2": {"r²SCAN+rVV10": 422.7, "r²SCAN": 422.8, "PBEsol": 390.9, "LDA": 420.1, "HSE06": 424.4}, "agreement": "The methods agree on the sign of the wall's energy, and span 15% of the largest value. The methods agree on the sign of the barrier, and span 8% of the largest value.", "frame": "The wall lies in the xy plane, with the domain A above it and B below, and a step moves it upwards, so that B grows. From the non-polar parent, A's cations are shifted against its anions towards +x, and B's towards −x, and at a 90° wall both towards +z as well. A row is a line of atoms along x.", "in_r²SCAN+rVV10": {"single_domain": {"lattice_Å": {"a": 2.794, "c": 4.3}, "tensile_stress_GPa": {"a": 18.7, "c": 0.0}, "change_of_polarisation_as_the_wall_passes_by_Berry_phases_µC_per_cm2": 227.7}, "expansion_across_the_wall_pm": 3, "offset_of_A's_cation_lattice_from_B's_along_x_and_y_pm": [67, 0], "rows_across_the_wall": {"columns": "element, height above the wall (Å), shift along x (Å) from the middle of its three anions in the basal plane and the two along c", "rows": ["Be -4.0 -0.505", "Be -3.2 -0.509", "Be -1.6 -0.507", "Be -0.8 -0.428", "Be 0.8 0.428", "Be 1.6 0.506", "Be 3.2 0.510", "Be 4.0 0.505", "Be 5.6 0.507"]}, "bonds_and_charges": {"about": "An ion's neighbours are the counter-ions within 1.27 times the mean of its three shortest bonds.", "in_a_domain": {"Be": {"ions_by_number_of_neighbours": {"4": 2}, "shortest_mean_longest_bond_Å": [1.644, 1.679, 1.691], "least_and_most_Bader_charge": [1.76, 1.76]}, "O": {"least_and_most_Bader_charge": [-1.76, -1.76]}}, "within_2.9_Å_of_the_wall": {"Be": {"ions_by_number_of_neighbours": {"4": 4}, "shortest_mean_longest_bond_Å": [1.64, 1.675, 1.704], "least_and_most_Bader_charge": [1.76, 1.76]}, "O": {"least_and_most_Bader_charge": [-1.76, -1.76]}}, "the_same_at_the_top_of_the_step": {"Be": {"ions_by_number_of_neighbours": {"4": 5}, "shortest_mean_longest_bond_Å": [1.634, 1.688, 2.068], "least_and_most_Bader_charge": [1.76, 1.77]}, "O": {"least_and_most_Bader_charge": [-1.78, -1.75]}}}, "step": {"wall's_area_in_the_cell_Å2": 12.0, "images'_energies_meV": [0, 84, 263, 317, 236, 317, 263, 84, 0], "share_of_the_step's_dipole_by_formal_charges": [0.0, 0.08, 0.21, 0.31, 0.5, 0.69, 0.79, 0.92, 1.0], "furthest_move": "Be, by 0.64 Å", "order": "The cell's 2 moving rows go one after another.", "field_that_would_tilt_every_image_below_the_start_to_first_order_MV_per_cm": 30.0}}, "in_r²SCAN": {"lattice_Å": {"a": 2.799, "c": 4.307}, "tensile_stress_GPa": {"a": 18.5, "c": 0.0}, "change_of_polarisation_as_the_wall_passes_by_Berry_phases_µC_per_cm2": 227.6}, "in_PBEsol": {"lattice_Å": {"a": 2.8, "c": 4.301}, "tensile_stress_GPa": {"a": 17.6, "c": 0.0}, "change_of_polarisation_as_the_wall_passes_by_Berry_phases_µC_per_cm2": 225.5}, "band_edges": {"about": "On the k-mesh, with the potentials lined up in the middles of the domains.", "r²SCAN+rVV10": {"gap_of_a_single_domain_eV": 7.669, "gap_of_the_cell_with_walls_eV": 7.579, "shifts_of_its_valence_and_conduction_edges_eV": [0.05, -0.04]}, "HSE06": {"gap_of_a_single_domain_eV": 8.783, "gap_of_the_cell_with_walls_eV": 8.697, "shifts_of_its_valence_and_conduction_edges_eV": [0.05, -0.04]}}, "structure_in_r²SCAN+rVV10": {"about": "The atoms within 5.5 Å of the plane where the domains were joined, in Å.", "cell": [[4.3, 0.0, 0.0], [0.0, 2.794, 0.0], [0.0, 1.397, 21.847]], "atoms": ["Be -0.344 1.398 -4.042", "O 2.311 1.398 -4.043", "Be 1.803 0.000 -3.243", "O 0.161 0.000 -3.239", "Be -0.345 0.000 -1.612", "O 2.315 0.000 -1.621", "Be 1.815 1.398 -0.846", "O 0.158 1.398 -0.837", "Be 0.314 1.398 0.856", "O 1.971 1.398 0.848", "Be 2.474 2.795 1.623", "O -0.186 2.795 1.632", "Be 0.326 2.795 3.254", "O 1.967 2.795 3.250", "Be 2.473 1.398 4.053", "O -0.182 1.398 4.054"]}, "run_times": ["r²SCAN+rVV10 relaxation of the unit cell in our DFT code, with starts or steps proposed by the learned potential PET-MAD, and its Berry phases, 2 runs (4 atoms): 26 to 45 s each on 8 vCPUs (AMD EPYC).", "r²SCAN+rVV10 relaxations and elastic bands of a clean wall in our DFT code, with starts or steps proposed by the learned potential PET-MAD (36 atoms): 122 s on 16 vCPUs (AMD EPYC).", "r²SCAN+rVV10 single points in our DFT code, with a search for lower electronic states (36 atoms): 19 s on 16 vCPUs (AMD EPYC).", "LDA relaxation of the unit cell in our DFT code, with starts or steps proposed by the learned potential PET-MAD, and its Berry phases, 2 runs (4 atoms): 32 to 42 s each on 8 vCPUs (AMD EPYC).", "LDA single points in our DFT code, with a search for lower electronic states (36 atoms): 6 s on 16 vCPUs (AMD EPYC).", "HSE06 relaxation of the unit cell in our DFT code, with starts or steps proposed by the learned potential PET-MAD, 2 runs (4 atoms): 17 to 25 s each on 8 vCPUs (AMD EPYC).", "HSE06 single points in our DFT code, with a search for lower electronic states (36 atoms): 13 s on one H200.", "r²SCAN relaxation of the unit cell in our DFT code, with starts or steps proposed by the learned potential PET-MAD, and its Berry phases, 2 runs (4 atoms): 25 to 28 s each on 8 vCPUs (AMD EPYC).", "r²SCAN relaxations and elastic bands of a clean wall in our DFT code, with starts or steps proposed by the learned potential PET-MAD (36 atoms): 130 s on 16 vCPUs (AMD EPYC).", "r²SCAN single points in our DFT code, with a search for lower electronic states (36 atoms): 10 s on 16 vCPUs (AMD EPYC).", "PBEsol relaxation of the unit cell in our DFT code, with starts or steps proposed by the learned potential PET-MAD, and its Berry phases, 2 runs (4 atoms): 19 to 27 s each on 8 vCPUs (AMD EPYC).", "PBEsol relaxations and elastic bands of a clean wall in our DFT code, with starts or steps proposed by the learned potential PET-MAD (36 atoms): 187 s on 16 vCPUs (AMD EPYC).", "PBEsol single points in our DFT code, with a search for lower electronic states (36 atoms): 10 s on 16 vCPUs (AMD EPYC)."]}